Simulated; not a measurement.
{"formula": "Hg", "space_group": "Im-3m", "property": "optical response and colour of a metal", "method": {"name": "r²SCAN", "program": "dft", "known_error": "In our tests on 21 metals, its reflectance near 633 nm missed the measured one by 4 percentage points in the median, but by 19 to 28 in copper, TiN and AuAl₂, and in an earlier test by 38 in VN."}, "notes": ["The spectrum is that of independent particles, without local fields or spin–orbit coupling. The free electrons' damping isn't calculated, but taken as 0.1 eV. The transitions between bands are smeared by 0.1 eV, and their lifetimes, which would smooth peaks and dips, are left out.", "A reflectance is a flat surface's at normal incidence, and the colour is that of its mirror reflection in daylight. They and ε are means over polarisations. The film is free-standing and has that mean ε, and the sunlight is AM1.5G. The sphere is far smaller than the wavelength, and a value for a range is a mean over photon energy.", "The lowest plasmon is taken as the first energy at which ε₁ rises through zero with an ε₂ under 2, or under 5 if that zero is sharp. The strongest peak of energy loss can lie far higher."], "values": {"unscreened_plasma_energy_of_free_electrons_eV": 4.98, "lowest_plasmon_eV": 1.07, "interband_onset_eV": 1.34, "width_of_clear_window_above_plasmon_eV": 0.27, "reflectance_percent": {"450 nm": 62, "550 nm": 57, "633 nm": 54, "650 nm": 54}, "permittivity_at_633_nm": {"ε1": 13, "ε2": 28}, "interband_ε2": {"0.5 eV": 0.0, "0.75 eV": 0.0, "1 eV": 0.0, "1.25 eV": 0.11, "1.5 eV": 9.7, "2 eV": 28, "3 eV": 20, "5 eV": 2.5}, "colour_CIELAB": {"L*": 80, "a*": 0, "b*": -5, "C*": 5}, "sunlight_absorbed_by_an_opaque_piece_percent": 44, "daylight_through_a_10_nm_film_percent": 14, "absorption_of_a_small_sphere_in_water_um2_per_um3": {"400 to 700 nm": 8.9, "700 to 1350 nm": 6.6}, "mean_interband_ε2_from_800_to_2500_nm": 1.3}, "structure": {"cell": {"a": 3.78}, "sites": [["Hg", "2a", 0, 0, 0]], "relaxed_in": "r²SCAN", "starting_structure": "a calculated one from the Materials Project"}, "ground_state": {"method": "r²SCAN", "program": "dft", "energy_above_hull_meV_per_atom": 0, "magnetic_order": "none"}, "notes_on_the_results": {"notes": ["With the transitions between bands, the lowest plasmon lies at 1.07 eV, where the mean ε₁ rises through zero and ε₂, with the free electrons' part, is 2.0. With such a loss a zero counts only if its width is under a fifth of its energy, and this one's width is 0.07 eV, which depends on the assumed damping.", "Up to 8 eV, the mean ε₂ of the transitions between bands has a local peak of 30 at 2.4 eV. It first reaches 1 at 1.34 eV. It stays under 1 from the plasmon up to 1.34 eV, which is a clear window of 0.27 eV.", "Between 0.5 and 5 eV, a small sphere of it in water absorbs with its most prominent peak at 1.01 eV, where its cross-section for each volume is 44 μm² per μm³ and ε is −3.2 + 2.4i. By 5 eV that cross-section has risen further, to 215. The sphere's plasmon needs ε₁ near −3.5 and a small ε₂.", "The remaining notes are on the crystal's structure and ground state.", "The crystal's relaxation began in space group I-42d with 4 atoms in the primitive cell, and ended within 0.03 Å of the higher symmetry of space group Im-3m."]}, "run_times": {"this_property": ["r²SCAN single point with independent-particle optics (1 atom, 13×13×13 k-mesh, 20 bands, k·p interpolation between the k-points): 16 s on 4 vCPUs (AMD EPYC)."]}}